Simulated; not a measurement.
{"title": "GeCl₃* + H* → GeCl₂* + HCl(g), at two bonded surface atoms (Ge–GeCl₃ and Ge–H) on otherwise H-covered Ge(110)", "sort": "elimination from an adsorbed fragment", "process": "epitaxy on Ge from the vapour, or its doping, pretreatment or contamination", "equation": "GeCl₃* + H* → GeCl₂* + HCl(g)", "surface": "H-covered Ge(110): unreconstructed. Each dangling bond bears H, except at the reacting site. The site is two bonded surface atoms (Ge and Ge), of which the first bears GeCl₃ and the second H. In the equation, * marks a group on the surface.", "series": [{"series": "elimination from an adsorbed fragment, as the reaction changes (crystal: Ge; face: (110); cover of the other sites: H; site: two bonded surface atoms)", "what_changes": "the reaction", "here": "GeCl₃* + H* → GeCl₂* + HCl(g), at two bonded surface atoms (Ge–GeCl₃ and Ge–H)"}, {"series": "elimination from an adsorbed fragment, as the crystal changes (reaction: GeCl₃* + H* → GeCl₂* + HCl(g); face: (110); cover of the other sites: H; site: two bonded surface atoms)", "what_changes": "the crystal", "here": "Ge, at two bonded surface atoms (Ge–GeCl₃ and Ge–H)"}, {"series": "elimination from an adsorbed fragment, as the face changes (reaction: GeCl₃* + H* → GeCl₂* + HCl(g); crystal: Ge; cover of the other sites: H)", "what_changes": "the face", "here": "(110), at two bonded surface atoms (Ge–GeCl₃ and Ge–H)"}], "method": {"slab": "The slab has 5 atomic layers, and was built at the bulk's r²SCAN+rVV10 lattice constants. Its lowest layer is held, as is the underside's ending of H. The top's reconstruction and cover were chosen, and weren't tested against others. For this record DFT relaxed all but the 24 held atoms of the slab's 87 (Ge₆₁H₂₃Cl₃), in a periodic cell of 12.00 by 11.31 Å at 90° (1.36 nm²) that is 25 Å high.", "dft": "Plane-wave PAW DFT in our DFT code, with a cutoff of 510 eV (around which the plane waves fade out), a 2×2 mesh of k-points shifted from Γ by 0.5 and 0.5 of a step, Gaussian smearing of 0.02 eV and a dipole correction. Each gas is one molecule in a box, at the same cutoff. Structures were converged on r²SCAN+rVV10's own forces, to 0.03 eV/Å unless a doubt says otherwise, by our optimiser, in which a learned potential only chooses the next point. Each energy is then a single point with a search for lower electronic states, magnetic ones included. The values in HSE06-D3(BJ), rev-vdW-DF2 and RPBE are such single points on r²SCAN+rVV10's structures, and not those methods' own minima or saddles. RPBE has no dispersion term, so can put a state that dispersion binds, as it does a large adsorbed molecule, far too high.", "search": "Paths were searched with the potential PET-MAD (PET-MAD-S 1.6, learned from r²SCAN without spin), with D3(BJ) added. From 6 choices of reacting atoms it relaxed 95 poses with the bonds half made, tried to climb from 6 of them to saddles, and drove the bonds from 10 other starts, and found 10 paths, repeats included. The choices were of these sorts: the group's Cl leaves with the other site's H; the group's Cl leaves with the other site's H, and its Ge atom bonds to that site. 2 of the lowest paths were then tried in DFT. The record gives one that runs downhill from the gas if there is one, and otherwise the lowest, preferring those without side reactions. Each saddle has a negative curvature in DFT, and was followed down on both sides. A lower path, or another reaction altogether, may exist.", "clusters": "A value “on a cluster” is the slab's in HSE06-D3(BJ), plus the named method's less HSE06-D3(BJ)'s on H13Cl3Ge6, which is cut from each structure around the reacting atoms, with H on its 10 cut bonds. A gas is its own cluster. Those runs are our DFT code's, all-electron and scalar-relativistic, with the functionals in x2c-TZVPPall with added diffuse functions, and with no counterpoise correction. Whatever the cluster leaves out, such as most of a molecule's binding by dispersion, stays the hybrid's. As a test of the cut, the change from r²SCAN+rVV10 to HSE06-D3(BJ) in the barrier differs by 0.01 eV between cluster and slab, or 0% of that value.", "zero_point_terms": "They are harmonic, from the vibrations of 11 atoms at and around the reacting bonds, with all the others held. Each is for r²SCAN+rVV10's own states, and needn't suit a method whose value is between others.", "warnings": "The optimiser's points go through the program's interface for dynamics, which can warn of a trajectory's energy whenever the search jumps to an unrelated structure. A real change of electronic state at a given structure shows against its single point, and is then listed as a doubt."}, "known_errors": ["This sort of step hasn't been checked against measurements. Where 17 of our saddles' energies from the gas were set against experiments, mostly for small molecules on silicon and metals, r²SCAN+rVV10 was off by 0.38 eV on average (70% of their mean size), and too low in 16. On the same structures the error was 0.30 eV (55%) in rev-vdW-DF2, 0.28 eV (51%) in RPBE.", "In 94 random steps of this kind, a second search with two to four times the tries found a path more than 0.1 eV lower, or one with no barrier, in 6, where barriers averaged 1.0 eV. Six slower ones hadn't ended, and neither search can find a mechanism that wasn't among its routes.", "On our structures, mostly of non-metals, VASP's single points repeated 133 of r²SCAN+rVV10's barriers to 0.008 eV on average (1% of their mean size), and 159 reaction energies to 0.012 eV (1%). A finer k-mesh moved such values by under 0.01 eV on average (under 1%), and by 0.17 eV at most.", "Energies are electronic ones, extrapolated to no smearing, with no zero-point, thermal or entropy terms and no spin–orbit coupling. They hold for this slab and coverage, and the slab's size wasn't varied for this case."], "reacting_bonds": {"site_and_mechanism": "the group's Cl leaves with the other site's H", "bonds_to_form": ["Cl86–H83"], "bonds_to_break": ["Ge84–Cl86", "Ge4–H83"]}, "outcome": "One saddle was found on the path. The path's largest rise is from the surface before the step to the products apart.", "values": [{"quantity": "barrier", "definition": "The energy of the saddle less that of the surface before the step.", "eV": {"r²SCAN+rVV10": 1.9, "HSE06-D3(BJ)": 1.9, "rev-vdW-DF2": 1.46, "RPBE": 1.53, "ωB97M-V on a cluster": 2.1}, "agreement": "The slab's 3 methods with dispersion span 0.44 eV, or 23% of r²SCAN+rVV10's value.", "zero_point_term_to_add_eV": {"r²SCAN+rVV10": -0.09}}, {"quantity": "reverse barrier", "definition": "The energy of the saddle less that of the path's end.", "eV": {"r²SCAN+rVV10": 0.02, "HSE06-D3(BJ)": 0.0, "rev-vdW-DF2": 0.03, "RPBE": 0.08, "ωB97M-V on a cluster": -0.06}, "agreement": "The slab's 3 methods with dispersion span 0.03 eV.", "zero_point_term_to_add_eV": {"r²SCAN+rVV10": 0.0}}, {"quantity": "largest rise", "definition": "Each method's own largest rise from one state to a later one, between the reactants and the products, among the states that it calculated. In r²SCAN+rVV10 it's from the surface before the step to the products apart.", "eV": {"r²SCAN+rVV10": 2.16, "HSE06-D3(BJ)": 2.2, "rev-vdW-DF2": 1.63, "RPBE": 1.53, "ωB97M-V on a cluster": 2.41}, "agreement": "The slab's 3 methods with dispersion span 0.57 eV, or 26% of r²SCAN+rVV10's value.", "zero_point_term_to_add_eV": {"r²SCAN+rVV10": -0.12}}, {"quantity": "reaction energy", "definition": "The energy of the products apart less that of the surface before the step. It's negative where the step releases energy. The surface after was relaxed from this path's end, and may not be in its lowest form.", "eV": {"r²SCAN+rVV10": 2.16, "HSE06-D3(BJ)": 2.2, "rev-vdW-DF2": 1.63, "RPBE": 1.38, "ωB97M-V on a cluster": 2.41}, "agreement": "The slab's 3 methods with dispersion agree on the sign, and span 0.57 eV, or 26% of r²SCAN+rVV10's value. RPBE, without dispersion, has the same sign as r²SCAN+rVV10.", "zero_point_term_to_add_eV": {"r²SCAN+rVV10": -0.12}}, {"quantity": "reaction energy before anything leaves", "definition": "The energy of the path's end less that of the surface before the step.", "eV": {"r²SCAN+rVV10": 1.88, "HSE06-D3(BJ)": 1.9, "rev-vdW-DF2": 1.43, "RPBE": 1.45, "ωB97M-V on a cluster": 2.16}, "agreement": "The slab's 3 methods with dispersion agree on the sign, and span 0.47 eV, or 25% of r²SCAN+rVV10's value. RPBE, without dispersion, has the same sign as r²SCAN+rVV10.", "zero_point_term_to_add_eV": {"r²SCAN+rVV10": -0.09}}, {"quantity": "desorption energy of what leaves", "definition": "The energy of the products apart less that of the path's end. It includes the surface's relaxation afterwards, and no barrier to it was searched for.", "eV": {"r²SCAN+rVV10": 0.27, "HSE06-D3(BJ)": 0.3, "rev-vdW-DF2": 0.2, "RPBE": -0.07, "ωB97M-V on a cluster": 0.25}, "agreement": "The slab's 3 methods with dispersion agree on the sign, and span 0.10 eV, or 37% of r²SCAN+rVV10's value. RPBE, without dispersion, has the opposite sign to r²SCAN+rVV10.", "zero_point_term_to_add_eV": {"r²SCAN+rVV10": -0.03}}], "rate_constants": {"about": "log₁₀ of rates in s⁻¹ over one saddle at one site, by harmonic transition-state theory. Each takes its method's energies, and r²SCAN+rVV10's quantum vibrations of the atoms that the zero-point terms cover, with those under 50 cm⁻¹ raised to that. The spread is that of the methods with dispersion. It isn't the whole error, since tunnelling, other paths, anharmonic motion and the other atoms' entropy are left out. None is given where a barrier is too low for the theory, or from a molecule that the method binds by under 3kT. They haven't been checked against measurements, and aren't rates of growth or etching.", "tables": [{"of": "From the surface before the step over the saddle. The products lie above this saddle, so the whole step can be far slower.", "rates": [{"celsius": 300, "log10_per_second": {"r²SCAN+rVV10": -2.6, "HSE06-D3(BJ)": -2.5, "rev-vdW-DF2": 1.3, "RPBE": 0.7, "ωB97M-V on a cluster": -4.3}, "spread_in_decades": 5.6}, {"celsius": 400, "log10_per_second": {"r²SCAN+rVV10": -0.1, "HSE06-D3(BJ)": -0.1, "rev-vdW-DF2": 3.2, "RPBE": 2.7, "ωB97M-V on a cluster": -1.6}, "spread_in_decades": 4.8}, {"celsius": 500, "log10_per_second": {"r²SCAN+rVV10": 1.7, "HSE06-D3(BJ)": 1.7, "rev-vdW-DF2": 4.5, "RPBE": 4.1, "ωB97M-V on a cluster": 0.4}, "spread_in_decades": 4.1}]}]}, "notes": ["A separate search over sites and conformers found no product of this equation alone that lies more than 0.05 eV below this path's."], "states": {"about": "All of these are r²SCAN+rVV10's, unless a key names another method. An atom's number is its place in the cell, and a bonded neighbour is any atom within about 1.3 times the sum of the covalent radii, which at a saddle can be a mere contact. Energies count from the surface before the step, with any arriving gas far away. An imaginary wavenumber is from DFT's curvature along a direction that the optimiser's model gave, so its size is a lower limit. Stiff vibrations are the harmonic ones above 1300 cm⁻¹, of the atoms around the reacting bonds alone. Bader's charges are left out where their basins were doubtful, and on a slab with covalent bonds between like atoms, where their signs can mislead. Löwdin's are on another scale, and are too positive by the electrons that their orbitals miss, as their mean shows. A slab's gap and edges are those of the whole thin slab at its k-points, surface states and underside included, so they aren't the material's own. Those points omit Γ, so they can overstate even the slab's gap, and serve only to compare states. Where a molecule has no bound empty level, its LUMO is a state of its box. The dipole is the whole cell's, and is positive where its positive end is on top.", "in_order": [{"state": "the surface before the step", "is": "a minimum", "energy_eV": 0.0, "lengths_Å": {"Cl86–H83": 3.18, "Ge84–Cl86": 2.17, "Ge4–H83": 1.54}, "stiff_vibrations_per_cm": [2066, 2068, 2070], "bonded_neighbours_Å": {"Ge4": "H83 1.54, Ge7 2.43, Ge16 2.44, Ge8 2.45", "H83": "Ge4 1.54", "Ge84": "Cl85 2.16, Cl86 2.17, Cl87 2.17, Ge8 2.49", "Cl86": "Ge84 2.17"}, "loewdin_charges_e": {"Ge4": 0.11, "H83": -0.01, "Ge84": 0.77, "Cl86": -0.24, "mean of all atoms": 0.03}, "gap_eV": {"r²SCAN+rVV10": 1.95, "HSE06-D3(BJ)": 2.36}, "band_edges_from_the_vacuum_eV": {"r²SCAN+rVV10": {"highest_filled": -5.64, "lowest_empty": -3.68}, "HSE06-D3(BJ)": {"highest_filled": -5.81, "lowest_empty": -3.46}}, "dipole_e_Å": -0.5}, {"state": "the path's start", "is": "a minimum", "energy_eV": 0.02, "lengths_Å": {"Cl86–H83": 3.1, "Ge84–Cl86": 2.17, "Ge4–H83": 1.53}}, {"state": "the saddle", "is": "a saddle", "energy_eV": 1.9, "lengths_Å": {"Cl86–H83": 1.36, "Ge84–Cl86": 3.06, "Ge4–H83": 2.14}, "angles_deg": {"Ge84–Cl86–H83": 96, "Ge4–H83–Cl86": 156}, "imaginary_wavenumber_per_cm": 72, "stiff_vibrations_per_cm": [1398, 1935, 2026], "bonded_neighbours_Å": {"Ge4": "Ge7 2.47, Ge8 2.51, Ge16 2.52", "H83": "Cl86 1.36", "Ge84": "Cl87 2.16, Cl85 2.16, Ge8 2.62", "Cl86": "H83 1.36"}, "loewdin_charges_e": {"Ge4": -0.13, "H83": 0.2, "Ge84": 0.66, "Cl86": -0.18, "mean of all atoms": 0.03}, "gap_eV": {"r²SCAN+rVV10": 0.96, "HSE06-D3(BJ)": 1.3}, "dipole_e_Å": -0.4}, {"state": "the path's end", "is": "a minimum", "energy_eV": 1.88, "lengths_Å": {"Cl86–H83": 1.32, "Ge84–Cl86": 3.69, "Ge4–H83": 2.27}, "stiff_vibrations_per_cm": [2026, 2312], "bonded_neighbours_Å": {"Ge4": "Ge7 2.47, Ge16 2.52, Ge8 2.53", "H83": "Cl86 1.32", "Ge84": "H81 1.80, Cl85 2.16, Cl87 2.16, Ge8 2.55", "Cl86": "H83 1.32"}, "loewdin_charges_e": {"Ge4": -0.12, "H83": 0.21, "Ge84": 0.66, "Cl86": -0.22, "mean of all atoms": 0.03}, "gap_eV": {"r²SCAN+rVV10": 0.78, "HSE06-D3(BJ)": 1.09}, "dipole_e_Å": -0.53, "other_bonds_since_the_reactants": "H81–Ge84 formed"}, {"state": "the surface after the step", "is": "a minimum", "stiff_vibrations_per_cm": [2015], "bonded_neighbours_Å": {"Ge4": "Ge7 2.49, Ge8 2.54, Ge16 2.55", "Ge84": "H81 1.77, Cl85 2.17, Cl87 2.17, Ge8 2.54"}, "loewdin_charges_e": {"Ge4": -0.08, "Ge84": 0.65, "mean of all atoms": 0.03}, "gap_eV": {"r²SCAN+rVV10": 0.7, "HSE06-D3(BJ)": 0.99}, "band_edges_from_the_vacuum_eV": {"r²SCAN+rVV10": {"highest_filled": -5.39, "lowest_empty": -4.69}, "HSE06-D3(BJ)": {"highest_filled": -5.52, "lowest_empty": -4.53}}, "dipole_e_Å": -0.34, "other_bonds_since_the_reactants": "H81–Ge84 formed"}, {"state": "the leaving gas", "is": "a molecule of HCl", "lengths_Å": {"Cl86–H83": 1.28}, "stiff_vibrations_per_cm": [2971], "bonded_neighbours_Å": {"H83": "Cl86 1.28", "Cl86": "H83 1.28"}, "loewdin_charges_e": {"H83": 0.28, "Cl86": -0.19, "mean of all atoms": 0.05}, "homo_lumo_gap_eV": {"r²SCAN+rVV10": 7.77, "HSE06-D3(BJ)": 8.29}}]}, "structures": {"about": "Positions in Å of the reacting groups and the atoms that hold them, with the vacuum along +z. The slab is periodic in its plane, so two bonded atoms may be printed a cell apart. The minima and saddles are r²SCAN+rVV10's.", "the path's start": "Ge4 1.95 4.20 15.17; Ge7 -0.01 5.64 15.19; Ge8 3.99 5.54 15.20; Ge16 1.99 2.81 13.18; H81 6.00 9.05 16.45; H83 1.94 3.29 16.41; Ge84 4.00 6.14 17.59; Cl85 2.33 7.22 18.44; Cl86 3.94 4.22 18.59; Cl87 5.76 7.09 18.40", "the saddle": "Ge4 2.01 4.10 15.59; Ge7 0.10 5.62 15.21; Ge8 3.96 5.59 15.10; Ge16 2.02 2.92 13.36; H81 5.67 8.68 16.28; H83 2.69 4.27 17.62; Ge84 4.62 7.11 17.12; Cl85 3.54 8.48 18.41; Cl86 3.26 4.87 18.69; Cl87 6.30 6.58 18.38", "the path's end": "Ge4 2.00 4.08 15.63; Ge7 0.10 5.62 15.22; Ge8 3.97 5.60 15.17; Ge16 2.02 2.95 13.37; H81 5.55 8.62 16.27; H83 2.84 3.84 17.72; Ge84 4.71 7.21 17.02; Cl85 3.41 8.25 18.38; Cl86 3.56 4.18 18.78; Cl87 6.28 6.56 18.35"}, "run_times": ["relaxations with the learned potential PET-MAD and D3(BJ) (87 atoms): 26 s on 8 vCPUs (AMD EPYC).", "search for the step's paths with the learned potential PET-MAD and D3(BJ) (87 atoms): 1,834 s on 16 vCPUs (AMD EPYC).", "r²SCAN+rVV10 relaxation in our DFT code, with the learned potential PET-MAD choosing the steps, 5 runs (85 to 87 atoms): 102 to 365 s each on 16 vCPUs (AMD EPYC, Intel Xeon).", "r²SCAN+rVV10 single point in our DFT code, with a search for lower electronic states, 9 runs (85 to 87 atoms): 105 to 619 s each on 16 vCPUs (AMD EPYC, AMD EPYC 9755, Intel Xeon, Intel Xeon Platinum 8259CL).", "r²SCAN+rVV10 search for saddles and their ends in our DFT code, with the learned potential PET-MAD choosing the steps (87 atoms): 1,631 s on 16 vCPUs (Intel Xeon).", "r²SCAN+rVV10 relaxation of a molecule in our DFT code, with the learned potential PET-MAD choosing the steps (2 atoms): 16 s on 8 vCPUs (AMD EPYC).", "r²SCAN+rVV10 single point of a molecule in our DFT code, with a search for lower electronic states (2 atoms): 21 s on 8 vCPUs (AMD EPYC 9755).", "rev-vdW-DF2 single point of a molecule in our DFT code, with a search for lower electronic states (2 atoms): 15 s on 8 vCPUs (AMD EPYC 9755).", "RPBE single point of a molecule in our DFT code, with a search for lower electronic states (2 atoms): 6 s on 8 vCPUs (AMD EPYC 9755).", "HSE06-D3(BJ) single point of a molecule in our DFT code, with a search for lower electronic states (2 atoms): 11 s on 8 vCPUs (AMD EPYC 9755).", "rev-vdW-DF2 single point in our DFT code, with a search for lower electronic states (87 atoms): 128 s on 16 vCPUs (AMD EPYC 9755).", "RPBE single point in our DFT code, with a search for lower electronic states (87 atoms): 144 s on 16 vCPUs (AMD EPYC 9755).", "HSE06-D3(BJ) single point in our DFT code, with a search for lower electronic states (87 atoms): 24 s on one H100.", "rev-vdW-DF2 single points on 3 structures in our DFT code, with a search for lower electronic states (87 atoms): 746 s on 16 vCPUs (Intel Xeon).", "RPBE single points on 3 structures in our DFT code, with a search for lower electronic states (87 atoms): 380 s on 16 vCPUs (AMD EPYC).", "HSE06-D3(BJ) single points on 3 structures in our DFT code, with a search for lower electronic states (87 atoms): 70 s on one H100.", "r²SCAN+rVV10 force constants by finite differences in our DFT code, 4 runs (85 to 87 atoms): 825 to 993 s each on 16 vCPUs (AMD EPYC).", "r²SCAN+rVV10 force constants by finite differences in our DFT code (2 atoms): 30 s on 8 vCPUs (AMD EPYC 9755).", "search for the lowest product with the learned potential PET-MAD and D3(BJ) (87 atoms): 228 s on 16 vCPUs (AMD EPYC).", "single points of a molecule or a capped cluster in HSE06-D3(BJ), ωB97M-V, r²SCAN+rVV10, in a triple-zeta basis, in our DFT code, 5 runs (2 to 22 atoms): 7 to 99 s each on 8 vCPUs (AMD EPYC, Intel Xeon)."]}